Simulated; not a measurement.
{"formula": "Na2O2·8H2O", "space_group": "C2/c", "property": "relaxed structure and formation energy", "method": {"name": "r²SCAN+rVV10", "program": "dft", "known_error": "On molecular and organic crystals with hydrogen in our tests, none with a Hubbard U, it put 14 formation energies 0.1 eV per atom below their measured enthalpies, and made volumes 5% too small, on average. Its competing phases and elements may have used any of our builds. Put on one zero, their energies agreed within 0.13 meV per atom in nine of ten, but about one magnetic run in fifty ended in another state."}, "notes": ["A learned potential took the relaxation's first steps, and DFT finished it. No distortion of lower symmetry was looked for, except any that an order of spins or orbitals brings, so the crystal may be unstable against one.", "The hull is built from a list of measured and predicted phases of these elements, in the same method. Most of those were relaxed by a learned potential and then loosely by DFT, which in a few left the potential's cell as it was.", "The formation energy leaves out zero-point energy, which matters with so much hydrogen.", "A label such as O1 counts that element's sites, in the structure's order.", "The formation energy is relative to bcc Na, O₂ molecules and H₂ molecules.", "Our list of phases has no other structure of this formula, so none was compared.", "The gap in r²SCAN+rVV10 is typically 20 to 30% too narrow, by our tests."], "values": {"formation_energy_eV_per_atom": -1.125, "energy_above_hull_meV_per_atom": 16, "cohesive_energy_eV_per_atom": 3.56, "band_gap_eV": 4.31, "gap_is_direct": false, "least_direct_gap_eV": 4.33, "density_g_per_cm3": 1.68, "volume_Å3_per_atom": 7.83, "magnetic_order": "none", "dimensions_of_bonding": 1, "is_polar": false, "nearest_neighbours_Å": {"O–H": 0.97, "O–O": 1.48, "Na–O": 2.35}, "neighbours": {"Na": "6 O at 2.35 to 2.46 Å [NaO₆ octahedron, angles 81 to 111°]", "O1": "1 O at 1.48 Å", "O2 and O3": "2 H at 0.98 to 1.01 Å (106 to 108° apart) and 1 Na at 2.37 to 2.40 Å", "O4 and O5": "2 H at 0.97 to 1.00 Å (105 to 109° apart) and 2 Na at 2.35 to 2.46 Å (Na–O–Na 93 to 96°)", "H1, H2, H4, H5 and H7": "1 O at 0.99 to 1.01 Å, facing 1 O at 1.56 to 1.71 Å (O–H···O 172 to 177°)", "H3 and H8": "1 O at 0.97 to 0.98 Å, facing 1 O at 1.84 to 1.89 Å (O–H···O 160 to 166°)", "H6": "1 O at 0.97 Å, facing 1 O at 2.40 Å (O–H···O 141°)"}, "shortest_distances_of_other_pairs_Å": {"Na–Na": 3.45}, "lowest_mixture_of_other_formulas": [{"formula": "Na2(OH)2·7H2O", "space_group": "P2_1/c", "share_of_atoms": 0.964, "formation_energy_eV_per_atom": -1.181, "structure_is_from": "the Materials Project"}, {"formula": "O2", "space_group": "C2/m", "share_of_atoms": 0.036, "formation_energy_eV_per_atom": -0.068, "structure_is_from": "the Materials Project"}], "energy_above_that_mixture_meV_per_atom": 16}, "structure": {"cell": {"a": 14.143, "b": 6.391, "c": 11.007, "beta": 118.22}, "sites": [["Na", "8f", 0.2014, 0.0057, 0.432], ["O", "8f", 0.0192, 0.4772, 0.6983], ["O", "8f", 0.0419, 0.1622, 0.4164], ["O", "8f", 0.1118, 0.1264, 0.7043], ["O", "8f", 0.1449, 0.3035, 0.014], ["O", "8f", 0.2128, 0.3403, 0.3438], ["H", "8f", 0.0215, 0.3075, 0.3754], ["H", "8f", 0.0542, 0.0202, 0.6655], ["H", "8f", 0.0688, 0.174, 0.5157], ["H", "8f", 0.0766, 0.2616, 0.7087], ["H", "8f", 0.081, 0.3689, 0.9347], ["H", "8f", 0.1195, 0.2585, 0.0771], ["H", "8f", 0.1441, 0.4135, 0.2855], ["H", "8f", 0.2375, 0.1308, 0.6923]], "relaxed_in": "r²SCAN+rVV10", "before_relaxation": {"source": "a calculated one from the Materials Project", "space_group": "C2/c", "cell": {"a": 14.121, "b": 6.387, "c": 11.142, "beta": 118.49}, "sites": [["Na", "8f", 0.2006, 0.0045, 0.4301], ["O", "8f", 0.0197, 0.4803, 0.699], ["O", "8f", 0.0388, 0.1606, 0.4159], ["O", "8f", 0.1128, 0.1296, 0.7025], ["O", "8f", 0.1435, 0.3048, 0.0109], ["O", "8f", 0.2145, 0.3401, 0.3471], ["H", "8f", 0.0193, 0.3058, 0.3738], ["H", "8f", 0.0552, 0.0219, 0.6635], ["H", "8f", 0.0681, 0.1737, 0.5147], ["H", "8f", 0.0777, 0.2643, 0.7083], ["H", "8f", 0.0798, 0.372, 0.9318], ["H", "8f", 0.1171, 0.2575, 0.072], ["H", "8f", 0.1455, 0.4121, 0.2878], ["H", "8f", 0.2352, 0.1347, 0.6885]]}}, "measured": ["Measured at 293 K: a = 14.351 Å, b = 6.468 Å, c = 11.498 Å and β = 118.42° (Grehl et al., Acta Crystallographica C, 1995; COD 2003594). The relaxed volume is 6.6% smaller. In the measured cell, the relaxed fractional coordinates put every atom but H within 0.10 Å of its measured place, and every H within 0.31 Å. A measured place of H is often rough, above all where it was found with X-rays, which hardly see H and put it too near the atom that it is bonded to."], "notes_on_the_results": {"notes": ["Through its 6 O, Na shares edges with 2 Na.", "The strongest bonds, judged by their lengths, form chains and separate O₂ groups, and the shortest contact between those is O–H at 1.56 Å. Between atoms other than H it is O–O at 2.57 Å.", "The relaxed crystal is itself among the listed phases, one from the Materials Project, and the Materials Project or the COD lists a sample in its space group.", "No moments survive from a start with parallel spins.", "The band gap is indirect, from a point near k = (0.64, 0, −0.58) to Γ. The least direct gap lies at Γ. Here k is in the reciprocal axes of the conventional cell."]}, "run_times": {"relaxation_and_ground_state": ["The learned potential PET-MAD, first guess at the structure, which DFT may not use (56 atoms): 17 s on 4 vCPUs (AMD EPYC).", "r²SCAN+rVV10 single point (56 atoms, 24 k-points, spin-polarised): 8 s on 16 vCPUs (AMD EPYC).", "r²SCAN+rVV10 relaxation, 2 runs (56 atoms): 13 s (100 k-points, 2 steps) and 16 s (24 k-points, 9 steps) on 16 vCPUs (AMD EPYC).", "r²SCAN+rVV10 single point with band energies, 2 runs (56 atoms, 24 k-points): 10 s (bands at 38 k-points) and 17 s (bands at 79 k-points) on 16 vCPUs (AMD EPYC).", "Together these used 18 vCPU-minutes."]}}